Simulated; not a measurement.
{"formula": "InTaO4", "space_group": "C2/m", "property": "Seebeck coefficient against doping and temperature", "of": {"carriers": "holes"}, "method": {"name": "Boltzmann equation at a constant relaxation time, on HSE06's bands with spin–orbit coupling, as our own script fitted them to its levels and r²SCAN's", "program": "The DFT code and BoltzTraP2 26.3.1", "known_error": "In our only tests with gaps over 1 eV in r²SCAN, on three oxides and TiCoSb, whose gaps reach 2.2 eV, it fell short of all 14 measured coefficients, typically by a third."}, "notes": ["BoltzTraP2 interpolated the bands from 208 k-points that symmetry leaves distinct, and misses further points near the edges by about 1 meV.", "Each mass is that of one parabolic band with as many holes and the same conductivity or Seebeck coefficient.", "The values without an axis are for grains of all orientations side by side. In so low a symmetry the axes are the conductivity's principal ones, which are found anew at each doping and temperature.", "While one sign of carrier conducts, the coefficient depends on how the relaxation time changes with energy, and not on its length. The second set of values has scattering in proportion to the density of states, which in doped crystals missed measurements by more, nearly always falling short, and sometimes had the wrong sign.", "Doping only moves the Fermi level in the static crystal's bands, which is crude at 10²¹ per cm³. Phonon drag and polarons are left out, and whether the crystal can be so doped or so heated isn't calculated.", "The remaining notes are on the crystal's structure and ground state.", "In a wide-gap oxide of Ti, V, Nb, Ta, Mo or W, the gap in r²SCAN is typically 0 to 15% below the measured edge of absorption, by our tests."], "caution": "Some of these results are doubtful; see the notes after them.", "structure": {"cell": {"a": 13.255, "b": 3.889, "c": 6.949, "beta": 107.44}, "sites": [["In", "4i", 0.1928, 0, 0.2952], ["Ta", "4i", 0.0994, 0, 0.7135], ["O", "4i", 0.0509, 0, 0.3726], ["O", "4i", 0.1311, 0, 0.9861], ["O", "4i", 0.2465, 0, 0.6477], ["O", "4i", 0.3739, 0, 0.3069]], "relaxed_in": "r²SCAN", "starting_structure": "a calculated one from the Alexandria database"}, "values": {"net_doping_per_cm3": [1e+18, 1e+19, 1e+20, 1e+21], "seebeck_coefficient_microvolt_per_K": {"300 K": [700, 502, 304, 116], "600 K": [779, 581, 383, 193], "900 K": [829, 631, 433, 240]}, "seebeck_coefficient_with_scattering_by_density_of_states_microvolt_per_K": {"300 K": [672, 474, 277, 86], "600 K": [741, 542, 344, 152], "900 K": [791, 593, 395, 202]}, "seebeck_coefficient_by_axis_microvolt_per_K": {"best conducting": {"300 K": [704, 506, 308, 122], "600 K": [789, 591, 393, 204], "900 K": [839, 641, 443, 249]}, "second": {"300 K": [682, 484, 285, 88], "600 K": [736, 538, 340, 142], "900 K": [777, 578, 380, 184]}, "third": {"300 K": [713, 514, 317, 124], "600 K": [772, 574, 375, 178], "900 K": [814, 616, 418, 223]}}, "conductivity_over_relaxation_time_1e18_per_ohm_m_s": {"300 K": [0.0086, 0.086, 0.85, 7.7], "600 K": [0.0068, 0.068, 0.68, 6.3], "900 K": [0.0058, 0.058, 0.57, 5.5]}, "conductivity_over_relaxation_time_by_axis_1e18_per_ohm_m_s": {"best conducting": {"300 K": [0.018, 0.18, 1.8, 17], "600 K": [0.016, 0.16, 1.6, 15], "900 K": [0.014, 0.14, 1.4, 13]}, "second": {"300 K": [0.0054, 0.054, 0.53, 4.2], "600 K": [0.0034, 0.034, 0.33, 2.7], "900 K": [0.0023, 0.023, 0.22, 1.9]}, "third": {"300 K": [0.0018, 0.018, 0.18, 1.8], "600 K": [0.0015, 0.015, 0.15, 1.4], "900 K": [0.0012, 0.012, 0.12, 1.1]}}, "fermi_level_below_the_valence_band_top_eV": {"300 K": [-0.15, -0.09, -0.03, 0.05], "600 K": [-0.36, -0.24, -0.12, 0.01], "900 K": [-0.59, -0.41, -0.23, -0.04]}, "conductivity_mass_in_electron_masses": {"300 K": [3.3, 3.3, 3.3, 3.7], "600 K": [4.1, 4.1, 4.2, 4.5], "900 K": [4.9, 4.9, 4.9, 5.2]}, "seebeck_mass_in_electron_masses": {"300 K": [5.0, 5.0, 4.9, 4.3], "600 K": [4.6, 4.6, 4.6, 4.5], "900 K": [4.5, 4.5, 4.5, 4.5]}, "highest_power_factor_over_relaxation_time_1e10_W_per_m_K2_s": {"300 K": 12, "600 K": 23, "900 K": 31}, "doping_at_that_power_factor_per_cm3": {"300 K": 5e+20, "600 K": 1e+21, "900 K": 1e+21}, "seebeck_coefficient_at_that_power_factor_microvolt_per_K": {"300 K": 172, "600 K": 193, "900 K": 240}, "gap_of_these_bands_eV": 5.18}, "ground_state": {"method": "r²SCAN", "program": "dft", "energy_above_hull_meV_per_atom": 55, "magnetic_order": "none"}, "notes_on_the_results": {"notes": ["The bands are r²SCAN's, corrected by a fit to HSE06's own levels at 42 k-points. Near the edges the fit misses a point that is left out of it by about 2 meV, on average.", "The bands have a gap of 5.18 eV, against a gap of 4.12 eV in r²SCAN with spin–orbit coupling.", "Within 0.3 eV of their top, the valence bands have maxima at the zone-boundary point k = (0.5, 0.5, 0) (one valley), at the zone-boundary point k = (0.5, 0.5, 0) (one valley, 0.13 eV lower) and at the zone-boundary point k = (0.5, 0.5, 0) (2 valleys, 0.25 eV lower). Here k is in the reciprocal axes of the conventional cell. Valleys with a barrier of under 15 meV between them count as one.", "The highest power factor is sought among the dopings of 10¹⁷ to 10²¹ per cm³ that give the coefficient the carriers' own sign, and leave the Fermi level within 0.5 eV of the gap. At 600 and 900 K it is still rising at one of those limits.", "The remaining notes are on the crystal's structure and ground state.", "The crystal lies 55 meV per atom above another structure of this formula, a measured one (COD 4329321) in space group P2/c."]}, "run_times": {"this_property": ["r²SCAN+SOC single point with band energies, 6 runs (12 atoms, 72 k-points): from 9 s (bands at 9 k-points) to 30 s (bands at 83 k-points) on 16 vCPUs, summing to 1.8 min.", "Gaussian-process model of a hybrid's correction to the bands, 3 runs: 2 s each on 4 vCPUs, summing to 6 s.", "HSE06+SOC single point with band energies, 2 runs (12 atoms, 30 k-points, light settings): 71 s (bands at 12 k-points) and 2.1 min (bands at 18 k-points) on 16 vCPUs (Intel Xeon).", "BoltzTraP2, band interpolation and Boltzmann transport (12 atoms, 11 bands, 208 irreducible k-points): 9 s on 4 vCPUs (AMD EPYC).", "BoltzTraP2, band interpolation and search for valleys (12 atoms, 11 bands, 208 irreducible k-points): 5 s on 4 vCPUs (AMD EPYC).", "Together these used 82 vCPU-minutes."]}}